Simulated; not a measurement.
{"formula": "C34H42Si4", "space_group": "P-1", "property": "electric field gradients and quadrupole couplings", "method": {"name": "r²SCAN+rVV10", "program": "dft", "known_error": "In our tests on 74 crystals, 83 quadrupole couplings of various elements lay typically 10% from the measured ones, and within 25% four times in five, though small ones can be far off."}, "notes": ["The gradients are for atoms at rest. Vzz is the tensor's principal value of largest size. A coupling is the size of eQVzz/h, for the isotope's tabulated quadrupole moment Q (Stone, IAEA, INDC(NDS)-0833, 2021). A site's number counts its element's sites in the structure's order.", "Our tests had no ²H. Where water or a CH₃, NH₃ or NH₄ group turns, a measured coupling is an average, and can be far smaller."], "caution": "Some of these results are doubtful; see the notes after them.", "structure": {"cell": {"a": 5.644, "b": 11.082, "c": 13.824, "alpha": 99.89, "beta": 93.33, "gamma": 103.6}, "sites": [["Si", "2i", 0.1702, 0.1129, 0.2162], ["Si", "2i", 0.1962, 0.696, 0.3873], ["C", "2i", 0.0158, 0.4057, 0.0563], ["C", "2i", 0.0156, 0.3258, 0.7234], ["C", "2i", 0.0048, 0.7007, 0.4932], ["C", "2i", 0.0389, 0.311, 0.1099], ["C", "2i", 0.0878, 0.9742, 0.7244], ["C", "2i", 0.0732, 0.2298, 0.1546], ["C", "2i", 0.1965, 0.6096, 0.0085], ["C", "2i", 0.182, 0.341, 0.7881], ["C", "2i", 0.2124, 0.515, 0.0656], ["C", "2i", 0.2696, -0.0019, 0.1214], ["C", "2i", 0.3413, 0.5604, 0.3825], ["C", "2i", 0.3978, 0.7167, 0.0182], ["C", "2i", 0.3856, 0.3594, 0.8584], ["C", "2i", 0.3998, 0.2674, 0.9176], ["C", "2i", 0.4242, 0.5332, 0.1309], ["C", "2i", 0.4322, 0.201, 0.3102], ["C", "2i", 0.4334, 0.8476, 0.3973], ["H", "2i", -0.0827, 0.7794, 0.4986], ["H", "2i", 0.0417, 0.057, 0.7028], ["H", "2i", 0.1396, 0.3866, 0.5165], ["H", "2i", 0.127, 0.9152, 0.6587], ["H", "2i", 0.1323, 0.9589, 0.0577], ["H", "2i", 0.2105, 0.4704, 0.3517], ["H", "2i", 0.1159, 0.7105, 0.5628], ["H", "2i", 0.2558, 0.0079, 0.7749], ["H", "2i", 0.2466, 0.1855, 0.9113], ["H", "2i", 0.2987, 0.9187, 0.1538], ["H", "2i", 0.4977, 0.5708, 0.3391], ["H", "2i", 0.4079, 0.5572, 0.4577], ["H", "2i", 0.387, 0.7864, 0.9731], ["H", "2i", 0.3798, 0.2738, 0.3624], ["H", "2i", 0.4412, 0.0416, 0.0943], ["H", "2i", 0.3505, 0.9278, 0.4008], ["H", "2i", 0.436, 0.4615, 0.1739], ["H", "2i", 0.4389, 0.1346, 0.5363], ["H", "2i", 0.4113, 0.7533, 0.7249], ["H", "2i", 0.492, 0.1361, 0.3518], ["H", "2i", 0.5395, 0.8445, 0.3337]], "relaxed_in": "r²SCAN+rVV10", "starting_structure": "a measured one from the Crystallography Open Database"}, "values": {"sites": {"Si1": {"Vzz_1e21_V_per_m2": 3.1, "asymmetry": 0.08}, "Si2": {"Vzz_1e21_V_per_m2": 3.05, "asymmetry": 0.08}, "C1": {"Vzz_1e21_V_per_m2": 1.68, "asymmetry": 0.97}, "C2": {"Vzz_1e21_V_per_m2": -3.41, "asymmetry": 0.04}, "C3": {"Vzz_1e21_V_per_m2": -1.05, "asymmetry": 0.11}, "C4": {"Vzz_1e21_V_per_m2": -2.97, "asymmetry": 0.03}, "C5": {"Vzz_1e21_V_per_m2": -0.98, "asymmetry": 0.15}, "C6": {"Vzz_1e21_V_per_m2": -3.44, "asymmetry": 0.05}, "C7": {"Vzz_1e21_V_per_m2": 2.64, "asymmetry": 0.15}, "C8": {"Vzz_1e21_V_per_m2": -2.96, "asymmetry": 0.04}, "C9": {"Vzz_1e21_V_per_m2": 2.54, "asymmetry": 0.2}, "C10": {"Vzz_1e21_V_per_m2": -1.01, "asymmetry": 0.09}, "C11": {"Vzz_1e21_V_per_m2": -0.92, "asymmetry": 0.39}, "C12": {"Vzz_1e21_V_per_m2": 2.84, "asymmetry": 0.3}, "C13": {"Vzz_1e21_V_per_m2": 2.06, "asymmetry": 0.86}, "C14": {"Vzz_1e21_V_per_m2": 2.76, "asymmetry": 0.39}, "C15": {"Vzz_1e21_V_per_m2": 2.76, "asymmetry": 0.1}, "C16": {"Vzz_1e21_V_per_m2": -0.98, "asymmetry": 0.17}, "C17": {"Vzz_1e21_V_per_m2": -1.08, "asymmetry": 0.25}, "H1": {"Vzz_1e21_V_per_m2": 2.89, "asymmetry": 0.03, "Vzz_axis": "towards a neighbouring C", "isotope": "2H", "quadrupole_coupling_size_MHz": 0.199, "highest_NQR_line_MHz": 0.151}, "H2": {"Vzz_1e21_V_per_m2": 2.81, "asymmetry": 0.02, "Vzz_axis": "towards a neighbouring C", "isotope": "2H", "quadrupole_coupling_size_MHz": 0.194, "highest_NQR_line_MHz": 0.147}, "H3": {"Vzz_1e21_V_per_m2": 2.88, "asymmetry": 0.03, "Vzz_axis": "towards a neighbouring C", "isotope": "2H", "quadrupole_coupling_size_MHz": 0.199, "highest_NQR_line_MHz": 0.151}, "H4": {"Vzz_1e21_V_per_m2": 2.89, "asymmetry": 0.03, "Vzz_axis": "towards a neighbouring C", "isotope": "2H", "quadrupole_coupling_size_MHz": 0.2, "highest_NQR_line_MHz": 0.151}, "H5": {"Vzz_1e21_V_per_m2": 2.85, "asymmetry": 0.03, "Vzz_axis": "towards a neighbouring C", "isotope": "2H", "quadrupole_coupling_size_MHz": 0.197, "highest_NQR_line_MHz": 0.149}, "H6": {"Vzz_1e21_V_per_m2": 2.86, "asymmetry": 0.02, "Vzz_axis": "towards a neighbouring C", "isotope": "2H", "quadrupole_coupling_size_MHz": 0.198, "highest_NQR_line_MHz": 0.149}, "H7": {"Vzz_1e21_V_per_m2": 2.84, "asymmetry": 0.03, "Vzz_axis": "towards a neighbouring C", "isotope": "2H", "quadrupole_coupling_size_MHz": 0.196, "highest_NQR_line_MHz": 0.149}, "H8": {"Vzz_1e21_V_per_m2": 2.87, "asymmetry": 0.02, "Vzz_axis": "towards a neighbouring C", "isotope": "2H", "quadrupole_coupling_size_MHz": 0.198, "highest_NQR_line_MHz": 0.15}, "H9": {"Vzz_1e21_V_per_m2": 2.9, "asymmetry": 0.06, "Vzz_axis": "towards a neighbouring C", "isotope": "2H", "quadrupole_coupling_size_MHz": 0.201, "highest_NQR_line_MHz": 0.154}, "H10": {"Vzz_1e21_V_per_m2": 2.81, "asymmetry": 0.03, "Vzz_axis": "towards a neighbouring C", "isotope": "2H", "quadrupole_coupling_size_MHz": 0.194, "highest_NQR_line_MHz": 0.147}, "H11": {"Vzz_1e21_V_per_m2": 2.84, "asymmetry": 0.03, "Vzz_axis": "towards a neighbouring C", "isotope": "2H", "quadrupole_coupling_size_MHz": 0.196, "highest_NQR_line_MHz": 0.149}, "H12": {"Vzz_1e21_V_per_m2": 2.86, "asymmetry": 0.02, "Vzz_axis": "towards a neighbouring C", "isotope": "2H", "quadrupole_coupling_size_MHz": 0.198, "highest_NQR_line_MHz": 0.15}, "H13": {"Vzz_1e21_V_per_m2": 2.89, "asymmetry": 0.07, "Vzz_axis": "towards a neighbouring C", "isotope": "2H", "quadrupole_coupling_size_MHz": 0.199, "highest_NQR_line_MHz": 0.153}, "H14": {"Vzz_1e21_V_per_m2": 2.86, "asymmetry": 0.03, "Vzz_axis": "towards a neighbouring C", "isotope": "2H", "quadrupole_coupling_size_MHz": 0.197, "highest_NQR_line_MHz": 0.149}, "H15": {"Vzz_1e21_V_per_m2": 2.87, "asymmetry": 0.03, "Vzz_axis": "towards a neighbouring C", "isotope": "2H", "quadrupole_coupling_size_MHz": 0.198, "highest_NQR_line_MHz": 0.15}, "H16": {"Vzz_1e21_V_per_m2": 2.89, "asymmetry": 0.03, "Vzz_axis": "towards a neighbouring C", "isotope": "2H", "quadrupole_coupling_size_MHz": 0.2, "highest_NQR_line_MHz": 0.151}, "H17": {"Vzz_1e21_V_per_m2": 2.85, "asymmetry": 0.07, "Vzz_axis": "towards a neighbouring C", "isotope": "2H", "quadrupole_coupling_size_MHz": 0.197, "highest_NQR_line_MHz": 0.151}, "H18": {"Vzz_1e21_V_per_m2": 2.88, "asymmetry": 0.03, "Vzz_axis": "towards a neighbouring C", "isotope": "2H", "quadrupole_coupling_size_MHz": 0.199, "highest_NQR_line_MHz": 0.151}, "H19": {"Vzz_1e21_V_per_m2": 2.82, "asymmetry": 0.02, "Vzz_axis": "towards a neighbouring C", "isotope": "2H", "quadrupole_coupling_size_MHz": 0.195, "highest_NQR_line_MHz": 0.147}, "H20": {"Vzz_1e21_V_per_m2": 2.86, "asymmetry": 0.02, "Vzz_axis": "towards a neighbouring C", "isotope": "2H", "quadrupole_coupling_size_MHz": 0.198, "highest_NQR_line_MHz": 0.15}, "H21": {"Vzz_1e21_V_per_m2": 2.86, "asymmetry": 0.03, "Vzz_axis": "towards a neighbouring C", "isotope": "2H", "quadrupole_coupling_size_MHz": 0.197, "highest_NQR_line_MHz": 0.149}}}, "ground_state": {"method": "r²SCAN+rVV10", "program": "dft", "energy_above_hull_meV_per_atom": 175, "magnetic_order": "none"}, "notes_on_the_results": {"notes": ["Where the asymmetry is near 1, Vzz's sign and axis say little.", "The remaining notes are on the crystal's structure and ground state.", "The crystal's relaxation moved far from the starting structure.", "Its volume ends 10% smaller and its cell's a ends 7% shorter than in the measured structure from which it began. The calculation leaves out thermal and zero-point expansion.", "In our tests on crystals of molecules, so narrow a gap in r²SCAN+rVV10 was typically 25 to 40% narrower than HSE06's, which may itself be too narrow."]}, "run_times": {"this_property": ["r²SCAN+rVV10 single point with electric field gradients (80 atoms, 56 k-points): 58 s on 16 vCPUs (Intel Xeon)."]}}